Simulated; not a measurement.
{"formula": "La4In3Ge", "space_group": "Pmm2", "property": "altermagnetism and spin splitting", "method": {"name": "r²SCAN", "program": "dft", "known_error": "Its classing of a given order agreed with a second analysis for all 137 antiferromagnets in our tests, so it is as sure as the calculated order and structure."}, "notes": ["The remaining notes are on the crystal's structure and ground state.", "r²SCAN can give a metal moments that are too large, or that the real one lacks, and can choose the wrong order."], "caution": "The crystal's structure or ground state is in some doubt; see the notes after the results.", "values": {"is_altermagnet": false, "largest_spin_moment_within_a_sphere_μB": 0.19}, "structure": {"cell": {"a": 4.446, "b": 4.763, "c": 11.942}, "sites": [["La", "1a", 0, 0, 0], ["La", "1b", 0, 0.5, 0.4981], ["La", "1c", 0.5, 0, 0.2693], ["La", "1d", 0.5, 0.5, 0.7878], ["In", "1a", 0, 0, 0.7161], ["In", "1b", 0, 0.5, 0.2087], ["In", "1c", 0.5, 0, 0.5593], ["Ge", "1d", 0.5, 0.5, 0.0604]], "relaxed_in": "r²SCAN", "starting_structure": "a calculated one from the Alexandria database"}, "ground_state": {"method": "r²SCAN", "program": "dft", "energy_above_hull_meV_per_atom": 42, "magnetic_order": "antiferromagnetic", "kind_of_order_is_decided_in_this_method": false}, "notes_on_the_results": {"notes": ["In the calculated order, spins are parallel out to 6.52 Å, and opposed in all of the La3–La4 pairs at 6.63 Å and in none of the La1–La3 pairs at 7.40 Å. An element's sites are numbered as they come in the structure. The real crystal's pattern can be another.", "It isn't an altermagnet, since a translation takes one spin's atoms to the other's, which makes the two spins' bands the same at every k-point. None of the orders that were searched is one.", "The remaining notes are on the crystal's structure and ground state.", "The magnetic order is undecided, since the lowest states are too close to rank with confidence."]}}